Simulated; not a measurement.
{"material": "Pm-3m LaCd(110) on Pm-3m Po(100)", "family": "joints between two conductors", "design": {"substrate": "Po", "film": "LaCd", "fit": 1}, "method": "One abrupt interface between two stoichiometric slabs in vacuum, at 0 K, with the film strained to the substrate. Indices are on the axes of each space group's standard setting. Each crystal was relaxed beforehand in r²SCAN+rVV10 in VASP. The learned potential PET-MAD ranked its faces and endings, and with D3 chose the arrangement, and but for magnetic metals and some other magnets set the film's thinning and inner displacements and each slab's far face, which DFT holds as they are. r²SCAN+rVV10 in our DFT code (PAW, 480 eV, dipole correction) relaxed up to 6 Å on each side of the interface, and the same atoms of each slab alone, for up to three pairs of endings. The values are those of the pair with the highest work of separation less the cost of its two cuts, which is the potential's less what the bare slabs gain in DFT.", "check_against_measurements": {"summary": "The works were compared with published values for 30 pairs. The 6 pairs of solid elements, whose values rest on estimated surface energies, were 0.27 J/m² off (root mean square), but the 24 of a metal on a carbide, nitride or boride, mostly measured as liquid drops and then raised by 28% (the median by which the solid metals' calculated surface energies exceed their liquids' measured surface tensions), were 1.3 J/m² too high on average, and their differences hardly beat predicting none (1.15 against 1.26 J/m²). The work functions of 41 faces, nearly all of elements, were 0.31 eV off, and 0.11 eV too low on average. Works between other compounds, and the distance, are unchecked. About a fifth of the library was added after this comparison: most of its magnets, ordered alloys and semimetals, every crystal of over 24 atoms, and those with Pr, Nd or a noble gas.", "properties": {"work of separation": {"bar": "missed, with an error in a change of 1.18 J/m², against a bar of 0.45 and 1.44 for predicting no change", "least_change_taken_as_resolved": "1.45 J/m²"}, "contact potential": {"bar": "missed, with an error in a change of 0.41 eV, against a bar of 0.30 and 0.82 for predicting no change", "least_change_taken_as_resolved": "0.45 eV"}}}, "warnings": ["Nothing tests how far the two crystals would react in time, or whether this interface could be grown. Other faces, endings or oxygen contents can give very different values."], "caution": "Some of these results are doubtful; see the notes after them.", "substrate": {"formula": "Po", "space_group": "Pm-3m", "lattice_lengths_A": [3.315, 3.315, 3.315], "face": "(100)", "cells_in_the_ending": 1, "outer_planes_before_relaxing": "Po, Po at 3.3 Å", "bare_work_function_eV": 4.57}, "film": {"formula": "LaCd", "space_group": "Pm-3m", "lattice_lengths_A": [3.905, 3.905, 3.905], "face": "(110)", "cells_in_the_ending": 1, "outer_planes_before_relaxing": "LaCd, LaCd at 2.8 Å", "on_the_relaxed_bare_face": "each element's outermost atom lies at a depth of 0.0 Å for La and 0.1 Å for Cd", "note": "The lattice lengths are the unstrained crystal's, and the bare levels the strained film's.", "bare_work_function_eV": 3.25}, "fit": "3 cells of LaCd(110) on 6 of Po(100), with [1-11] along [010], in 65.9 Å² and 54 atoms; the film is strained by +4.0% and −2.0% in the plane and −1.2% along its normal", "values": {"work_of_separation_J_per_m2": 1.97, "shortest_distance_across_A": 2.83, "contact_potential_eV": -1.32}, "standard_errors": {}, "definitions": {"work_of_separation_J_per_m2": "The energy to part the interface into two relaxed slabs, with the film still strained.", "shortest_distance_across_A": "The shortest distance between an atom of the substrate and one of the film.", "contact_potential_eV": "The film's work function less the substrate's, on the bare faces that join."}, "search": ["the learned potential PET-MAD, with D3's dispersion, relaxed 32 placings, and has a work of separation of 2.08 J/m² for this one", "LaCd ends, before relaxing and in one cell of its face, in LaCd, LaCd at 2.8 Å"], "other_endings": [], "bonding": "shortest distance across 2.83 Å (Cd–Po, the film's atom first); contacts within 1.17 times their covalent radii and 0.7 Å of both atoms' shortest: Cd–Po 6.1 per nm² at 2.83–3.27 Å, La–Po 18.2 per nm² at 3.14–3.50 Å", "structure": {"cell_A": [[6.63, 0.0, 0.0], [0.0, 9.945, 0.0], [0.0, 0.0, 38.4]], "symbols": "Po Po Po Po Po Po Po Po Po Po Po Po Po Po Po Po Po Po Po Po Po Po Po Po La Cd La Cd La Cd La Cd La Cd La Cd La Cd La Cd La Cd La Cd La Cd La Cd La Cd La Cd La Cd", "substrate_atoms": 24, "positions_from_the_learned_potential_A": [[6.62, 9.91, 7.35], [0.0, 9.93, 10.79], [0.05, 9.88, 13.86], [4.39, 2.21, 17.2], [6.62, 3.28, 7.35], [0.0, 3.3, 10.79], [0.06, 3.21, 13.84], [3.53, 5.8, 17.62], [6.62, 6.59, 7.35], [0.0, 6.61, 10.79], [0.03, 6.57, 13.84], [5.39, 8.8, 18.74], [3.3, 9.91, 7.35], [3.32, 9.93, 10.79], [3.36, 9.85, 13.85], [1.04, 2.09, 17.39], [3.3, 3.28, 7.35], [3.32, 3.3, 10.79], [3.38, 3.25, 13.84], [0.31, 5.43, 17.3], [3.3, 6.59, 7.35], [3.32, 6.61, 10.79], [3.34, 6.56, 13.87], [1.99, 9.07, 17.09], [3.26, 0.61, 31.05], [6.57, 0.61, 30.9], [5.45, 8.89, 28.26], [4.35, 2.27, 28.44], [3.24, 0.62, 25.6], [6.56, 0.62, 25.6], [5.45, 8.91, 22.84], [4.4, 2.23, 22.67], [3.06, 0.76, 19.78], [6.55, 0.87, 20.52], [5.47, 3.92, 31.05], [2.15, 3.92, 30.9], [1.03, 2.26, 28.26], [6.56, 5.59, 28.44], [5.45, 3.93, 25.6], [2.14, 3.93, 25.6], [1.08, 2.33, 23.02], [6.61, 5.65, 22.65], [5.5, 3.89, 19.74], [2.19, 4.0, 20.41], [1.05, 7.24, 31.05], [4.36, 7.24, 30.9], [3.24, 5.58, 28.26], [2.14, 8.9, 28.44], [1.03, 7.25, 25.6], [4.35, 7.25, 25.6], [3.26, 5.47, 23.1], [2.14, 8.89, 22.75], [1.37, 7.24, 19.8], [4.46, 6.85, 20.63]], "relaxed_positions_A": [[6.62, 9.91, 7.35], [0.0, 9.93, 10.79], [-0.03, 9.89, 13.92], [4.83, 1.91, 17.17], [6.62, 3.28, 7.35], [0.0, 3.3, 10.79], [-0.01, 3.31, 13.91], [3.71, 5.59, 17.82], [6.62, 6.59, 7.35], [0.0, 6.61, 10.79], [-0.01, 6.6, 13.93], [5.31, 8.66, 19.19], [3.3, 9.91, 7.35], [3.32, 9.93, 10.79], [3.29, 9.86, 13.93], [1.45, 2.27, 17.32], [3.3, 3.28, 7.35], [3.32, 3.3, 10.79], [3.31, 3.3, 13.93], [0.45, 5.55, 17.41], [3.3, 6.59, 7.35], [3.32, 6.61, 10.79], [3.31, 6.57, 14.01], [1.84, 9.18, 17.18], [3.43, 0.48, 31.25], [6.74, 0.48, 31.1], [5.63, 8.76, 28.46], [4.53, 2.14, 28.64], [3.42, 0.49, 25.81], [6.73, 0.49, 25.81], [5.34, 8.69, 22.93], [4.71, 2.22, 22.77], [3.17, 0.94, 19.79], [6.7, 0.67, 20.83], [5.64, 3.79, 31.25], [2.32, 3.79, 31.1], [1.21, 2.13, 28.46], [6.74, 5.46, 28.64], [5.63, 3.8, 25.81], [2.31, 3.8, 25.81], [1.38, 2.27, 23.11], [6.62, 5.41, 22.73], [5.92, 3.63, 19.69], [2.57, 4.13, 20.51], [1.22, 7.11, 31.25], [4.53, 7.11, 31.1], [3.42, 5.45, 28.46], [2.32, 8.77, 28.64], [1.21, 7.12, 25.81], [4.52, 7.12, 25.81], [3.25, 5.47, 23.33], [2.04, 8.94, 22.89], [1.56, 7.35, 19.89], [4.64, 6.39, 20.74]], "largest_force_eV_per_A": 0.076}, "notes_on_the_results": {"warnings": ["The joined cell has rearranged, moving an atom of Po in Po by 3.8 Å, and another search could end elsewhere.", "In the joined cell, through much of the slab of Po, some distances between neighbours have changed by about 0.6 Å beyond any strain, so it may no longer have the structure that is named."]}, "run_times": ["structure search with the learned potential PET-MAD and D3 (54 atoms): 115 s on 16 vCPUs (AMD EPYC).", "r²SCAN+rVV10 relaxation of a slab in our DFT code, 3 runs (24 to 54 atoms): 201 to 2,346 s each on 16 vCPUs (Intel Xeon).", "r²SCAN+rVV10 single point of a slab in our DFT code, 3 runs (24 to 54 atoms): 120 to 750 s each on 16 vCPUs (Intel Xeon)."]}